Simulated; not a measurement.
{"material": "amorphous As₂₈S₅₁Se₂₁", "family": "infrared chalcogenide glasses", "design": {"base": "S", "second": "Se", "second_percent": 21, "third": "As", "third_percent": 28, "fourth": null, "fourth_percent": 0}, "nominal_atomic_percent": {"As": 28.0, "S": 51.0, "Se": 21.0}, "method": "One cell of this glass, which learned potentials quenched from the melt and DFT then relaxed. One cell's values scatter about the glass's. The melts were cooled under a load, which was chosen to bring six trial glasses near their measured densities. So fast a quench leaves more disorder than a real glass has, and the composition may really crystallise or unmix. VASP then calculated the cells in r²SCAN+rVV10 at one k-point, without spin. A cell counts as relaxed if no force is over 0.15 eV/Å. A learned potential proposes how the ions follow a strain or a field, and directions in which it slides are pinned. That can leave one cell's modulus a fifth too high. The moduli are Voigt's averages, an upper bound. Neighbours are counted within 0.4 Å of the sum of their covalent radii but not across four-membered rings, and their means are over the atoms. The mean bond length averages each kind of bond's median. The formation energy is from the elements' crystals and molecules, whose runs had their own cutoff and k-meshes, with no correction. The electrons' responses are plain r²SCAN's. The spectrum is of independent electrons on a finer mesh, with the empty bands raised by HSE06's shift. Tauc's line is fitted where α is 100,000 to 400,000 per cm. The index is at 1550 nm, from that spectrum alone. The index leaves out the defects' absorption, below the Tauc gap or under 0.25 eV in r²SCAN. A nearly gapless cell's index can be a fifth from the others'.", "check_against_measurements": {"summary": "Against measurements on chalcogenide films and glasses, this method's mean error, and its root-mean-square error in a change, were: density 3% low and 4% (32 cases, and 1 with no value); Young's modulus 14% low and 20% (32 cases); index 7% high and 11% (18 cases); dielectric constant κ 4% high and 24% (8 cases, and 2 with no value); Tauc gap 22% low and 29% (27 cases). Over amorphous materials of all sorts, they were 1% high and 2% for 50 bond lengths, and 1% high and 13% for 53 coordination numbers. Between like materials the Tauc gap did no better than predicting no change. There were too few cases to judge dielectric constant κ. No formation energy or thermal conductivity was compared.", "properties": {"density": {"bar": "met", "least_change_taken_as_resolved": "10%"}, "Young's modulus": {"bar": "missed, with an error in a change of 20%, against a bar of 13% and 44% for predicting no change", "least_change_taken_as_resolved": "22%"}, "refractive index": {"bar": "missed, with an error in a change of 11%, against a bar of 3.5% and 22% for predicting no change", "least_change_taken_as_resolved": "13%"}, "mean bond length": {"bar": "missed, with an error in a change of 2.7% among films, against a bar of 2% and 22% for predicting no change", "least_change_taken_as_resolved": "4%"}, "mean coordination number": {"bar": "missed, with an error in a change of 13% (15% among films), against a bar of 10% and 69% for predicting no change", "least_change_taken_as_resolved": "17%"}}, "failed": {"Tauc gap, between like materials": "an error in a change of 29%, against a bar of 9% and 24% for predicting no change"}}, "atoms_in_the_cell": {"As": 28, "S": 51, "Se": 21}, "density_g_per_cm3": 3.243, "youngs_modulus_gpa": 14.35, "mean_coordination": 2.28, "mean_bond_length_angstrom": 2.279, "formation_energy_ev_per_atom": -0.006, "static_dielectric_constant": 7.363, "refractive_index": 2.427, "tauc_gap_ev": 1.949, "bulk_modulus_gpa": 10.909, "shear_modulus_gpa": 5.602, "electronic_dielectric_constant": 5.832, "hse06_gap_between_levels_at_gamma_ev": 2.189, "failures": [], "structure_from_the_learned_potential": {"cubic_cell_side_angstrom": 14.014, "positions_angstrom": {"As": [[12.003, 9.458, 3.298], [3.509, 4.851, 1.92], [10.434, 6.391, 2.548], [1.351, 8.952, 3.72], [0.696, 4.374, 8.334], [2.694, 0.239, 9.723], [8.149, 9.765, 8.361], [13.812, 1.825, 1.998], [13.877, 9.267, 0.311], [10.313, 11.466, 11.066], [6.848, 4.04, 7.538], [3.808, 11.755, 6.201], [11.81, 2.031, 9.219], [12.501, 4.25, 11.907], [4.22, 11.177, 10.945], [6.382, 0.321, 1.323], [7.866, 13.295, 12.238], [2.74, 6.645, 6.617], [13.765, 13.634, 13.761], [7.632, 12.932, 8.981], [7.845, 0.754, 4.772], [7.815, 9.513, 4.776], [13.451, 10.894, 9.272], [10.72, 6.408, 13.482], [7.236, 9.872, 12.509], [0.891, 4.424, 4.761], [9.254, 3.683, 3.936], [1.792, 4.441, 11.46]], "S": [[7.177, 2.871, 4.509], [6.353, 7.772, 12.915], [4.341, 10.171, 4.675], [12.187, 0.994, 0.631], [10.023, 12.776, 12.861], [4.845, 10.138, 9.016], [0.827, 13.053, 4.972], [13.145, 13.015, 8.52], [1.497, 11.636, 6.303], [2.466, 11.983, 9.796], [7.408, 6.869, 0.391], [9.321, 0.709, 2.937], [9.077, 4.373, 6.847], [9.238, 13.03, 7.396], [12.66, 10.73, 1.529], [10.038, 8.606, 2.485], [6.91, 5.361, 9.357], [3.21, 9.244, 11.651], [0.741, 7.866, 1.823], [0.048, 2.461, 9.368], [1.971, 5.966, 13.122], [8.631, 5.427, 13.625], [1.686, 4.539, 0.597], [5.092, 3.546, 0.973], [8.448, 5.731, 3.377], [5.818, 5.449, 6.018], [12.18, 13.971, 10.106], [11.095, 11.229, 4.432], [7.528, 1.101, 13.506], [3.183, 9.56, 13.669], [6.156, 10.926, 1.462], [9.115, 2.505, 1.973], [11.035, 2.603, 11.292], [7.942, 10.504, 0.564], [0.703, 5.844, 10.007], [8.33, 0.526, 10.388], [9.58, 8.517, 5.836], [12.412, 8.038, 8.174], [1.849, 8.559, 7.415], [5.296, 12.51, 0.468], [8.585, 7.742, 7.437], [3.745, 4.761, 10.36], [2.115, 0.568, 5.374], [11.455, 6.184, 11.324], [6.401, 8.946, 9.615], [11.673, 9.951, 8.181], [4.923, 0.648, 9.947], [0.59, 1.355, 12.52], [1.599, 10.781, 0.076], [6.902, 10.508, 6.6], [11.68, 4.42, 14.01]], "Se": [[13.424, 5.011, 3.005], [11.831, 6.001, 4.495], [10.189, 4.977, 8.68], [1.113, 13.821, 1.719], [13.651, 2.497, 5.638], [5.794, 0.151, 7.966], [12.612, 10.923, 11.518], [3.05, 10.509, 2.926], [9.445, 9.254, 11.793], [9.019, 11.433, 3.797], [13.863, 8.103, 6.508], [2.776, 7.065, 4.184], [3.991, 13.616, 4.669], [12.393, 1.498, 3.936], [4.277, 1.473, 1.061], [8.577, 4.167, 10.192], [3.079, 3.611, 8.614], [2.61, 3.232, 3.495], [2.674, 0.811, 12.104], [9.367, 1.096, 6.689], [5.032, 7.168, 7.141]]}}, "structure_relaxed_by_dft": {"cubic_cell_side_angstrom": 14.029, "positions_angstrom": {"As": [[12.038, 9.463, 3.358], [3.496, 4.808, 1.922], [10.514, 6.365, 2.614], [1.433, 8.871, 3.689], [0.529, 4.445, 8.347], [2.645, 0.224, 9.715], [8.194, 9.789, 8.341], [13.904, 1.848, 1.956], [13.855, 9.336, 0.347], [10.306, 11.44, 11.024], [6.954, 4.101, 7.513], [3.688, 11.707, 6.176], [11.729, 1.978, 9.282], [12.511, 4.156, 12.016], [4.233, 11.181, 10.919], [6.369, 0.295, 1.351], [7.868, 13.292, 12.245], [2.798, 6.704, 6.663], [13.826, 13.666, 13.759], [7.562, 12.926, 8.973], [7.767, 0.775, 4.801], [7.785, 9.602, 4.74], [13.458, 10.9, 9.224], [10.705, 6.346, 13.561], [7.247, 9.835, 12.518], [0.957, 4.408, 4.821], [9.227, 3.659, 3.905], [1.832, 4.475, 11.429]], "S": [[7.117, 2.885, 4.531], [6.341, 7.766, 12.948], [4.363, 10.228, 4.581], [12.239, 1.001, 0.616], [10.044, 12.76, 12.821], [4.873, 10.106, 9.013], [0.763, 13.237, 5.06], [13.252, 13.08, 8.575], [1.353, 11.641, 6.207], [2.506, 11.969, 9.721], [7.408, 6.877, 0.415], [9.34, 0.769, 2.998], [9.226, 4.444, 6.879], [9.2, 13.034, 7.404], [12.72, 10.806, 1.667], [10.098, 8.605, 2.534], [6.94, 5.37, 9.363], [3.238, 9.268, 11.665], [0.762, 7.881, 1.742], [13.965, 2.512, 9.408], [2.018, 5.973, 13.121], [8.589, 5.431, 13.612], [1.659, 4.568, 0.564], [5.109, 3.543, 0.979], [8.487, 5.74, 3.369], [5.829, 5.491, 6.031], [12.233, 13.943, 10.171], [11.118, 11.234, 4.515], [7.606, 1.05, 13.566], [3.18, 9.606, 13.682], [6.242, 10.921, 1.505], [9.049, 2.496, 1.963], [11.004, 2.552, 11.371], [7.996, 10.481, 0.56], [0.635, 5.881, 10.023], [8.283, 0.498, 10.386], [9.518, 8.488, 5.759], [12.434, 8.077, 8.143], [1.836, 8.63, 7.356], [5.324, 12.481, 0.516], [8.582, 7.762, 7.395], [3.707, 4.779, 10.191], [2.132, 0.625, 5.585], [11.522, 6.124, 11.432], [6.461, 8.968, 9.633], [11.683, 9.983, 8.096], [4.87, 0.758, 9.852], [0.708, 1.42, 12.6], [1.593, 10.828, 0.044], [6.879, 10.53, 6.593], [11.67, 4.365, 0.087]], "Se": [[13.55, 5.108, 3.069], [11.86, 5.923, 4.575], [10.214, 5.034, 8.774], [1.135, 13.777, 1.728], [13.627, 2.572, 5.7], [5.75, 0.136, 7.911], [12.599, 10.877, 11.471], [3.042, 10.503, 2.847], [9.451, 9.216, 11.771], [9.092, 11.476, 3.766], [13.882, 8.063, 6.466], [2.934, 7.059, 4.195], [3.912, 13.624, 4.731], [12.484, 1.561, 3.893], [4.273, 1.472, 1.044], [8.567, 4.123, 10.213], [2.905, 3.533, 8.589], [2.589, 3.148, 3.463], [2.74, 0.778, 12.102], [9.339, 1.06, 6.666], [5.086, 7.234, 7.171]]}}, "run_times": ["melt and quench on a learned NEP in LAMMPS, and an anneal on PET-MAD-S 1.6, 6 runs (100 atoms): 745 to 1,797 s each on 4 vCPUs (AMD EPYC, Intel Xeon).", "r²SCAN+rVV10 relaxation in VASP, 6 runs (100 atoms): 344 to 1,514 s each on 16 vCPUs (AMD EPYC, Intel Xeon).", "r²SCAN response to a field in VASP, 4 runs (100 atoms): 1,108 to 1,727 s each on 16 vCPUs (AMD EPYC, Intel Xeon).", "r²SCAN+rVV10 force constants in VASP, 4 runs (100 atoms): 420 to 669 s each on 16 vCPUs (AMD EPYC, Intel Xeon).", "r²SCAN+rVV10 elastic constants in VASP, 6 runs (100 atoms): 699 to 1,729 s each on 16 vCPUs (AMD EPYC, Intel Xeon).", "HSE06 levels in VASP, 4 runs (100 atoms): 163 to 240 s each on 16 vCPUs (AMD EPYC, Intel Xeon).", "r²SCAN optical spectrum in VASP, 4 runs (100 atoms): 508 to 1,405 s each on 16 vCPUs (AMD EPYC, Intel Xeon)."]}